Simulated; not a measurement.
{"formula": "Bi2MgO6", "space_group": "P4_2/mnm", "property": "point defect", "of": {"defect": "interstitial O"}, "method": {"name": "r²SCAN supercell at one k-point, searched from several starting structures in PBEsol, corrected for its size, and set against HSE06's band edges", "program": "VASP 6.6.1, with our DFT code for the band edges and the permittivity, and pydefect 0.10.1 for the correction", "known_error": "This sort of defect wasn't checked systematically, but donors' levels deeper than 0.1 eV were 0.4 eV from measured ones on average, and anion vacancies' 0.6 eV; formation energies were 0.5 eV off for Schottky and Frenkel pairs, nearly all in halides, and a like calculation of neutral oxygen vacancies was 0.8 eV off."}, "notes": ["Charges from +2 to −2 were calculated, in a supercell of 72 atoms whose images lie 9.7 Å apart. There, at one mean-value k-point, away from Γ, VASP relaxed 15 defect structures with PBEsol, and then, with r²SCAN, the best at each charge that the defect held. A relaxation stops, often at its first step in the second functional, once it is predicted to gain under 4 meV more in the first or 8 meV in the second, and that gain is counted. One that runs out of steps may have up to 50 meV left. The size correction (after Kumagai and Oba) uses a static permittivity of 12.0 to 16.0 by axis, from our DFT code's perturbation theory with r²SCAN. That functional gives this crystal a direct gap of only 0.10 eV, so the permittivity is a rough one, from a coarse k-mesh that avoids the points of high symmetry.", "The values leave out spin–orbit coupling.", "The remaining notes are on the crystal's structure and ground state.", "The ground state's two gaps alone don't show whether spin–orbit coupling has inverted the bands."], "caution": "Some of these results are doubtful; see the notes after them.", "structure": {"cell": {"a": 4.843, "c": 9.762}, "sites": [["Bi", "4e", 0, 0, 0.333], ["Mg", "2a", 0, 0, 0], ["O", "4f", 0.3035, 0.3035, 0], ["O", "8j", 0.3075, 0.3075, 0.3344]], "relaxed_in": "r²SCAN", "starting_structure": "a calculated one from the Materials Project"}, "values": {"host_band_gap_eV": 1.04, "stable_charges": [2, 1, 0], "transition_levels": [{"charges": "+2/+1", "above_valence_band_eV": 0.81, "below_conduction_band_eV": 0.23}, {"charges": "+1/0", "above_valence_band_eV": 1.03, "below_conduction_band_eV": 0.0}], "formation_energy_with_fermi_level_at_valence_band_top_eV": {"+2": 0.09, "+1": 0.9, "0": 1.93}, "formation_energy_with_fermi_level_in_mid_gap_eV": 1.13, "growth_for_these_energies": {"chemical_potentials_from_elements_at_0_K_eV": {"O": 0.0}, "in_equilibrium_with": ["the phases into which the crystal would decompose, in its place", "solid BiO₂ from the Materials Project", "solid Bi₂Mg₄O₉ from Alexandria"]}, "unpaired_electrons": {"+2": 0, "+1": 1, "0": 0}, "capture_of_a_carrier": {"charge_before": 1, "captures": "hole", "zero_phonon_line_eV": 0.81, "relaxation_energy_eV": 0.84, "mean_phonon_energy_meV": null, "huang_rhys_factor": null, "classical_barrier_to_nonradiative_capture_eV": null, "emission_peak_if_radiative_eV": null, "emission_width_at_300_K_eV": null}}, "ground_state": {"method": "r²SCAN", "program": "our DFT code", "energy_above_hull_meV_per_atom": 14, "magnetic_order": "none"}, "notes_on_the_results": {"notes": ["Aligned by the mean electrostatic potential, HSE06's valence-band top lies 0.90 eV below r²SCAN's, and its conduction-band bottom 0.11 eV above r²SCAN's, whose gap is 0.03 eV with the supercell's settings. Since its bands meet or nearly do, r²SCAN's edges needn't be the same states as HSE06's, so whatever rests on them is rough. Unless it is said below, a deep level stays put while those edges move, so its depth changes by that edge's shift.", "At a charge of 0, it has 1 O at 1.45 Å, and one O atom has moved 0.8 Å away from it. At a charge of +1, with one unpaired electron and 85% of the atoms' spin on two O, it has 1 O at 1.33 Å, and one O atom has moved 0.7 Å away from it. At a charge of +2, it has 2 O at 1.45 Å.", "By these energies the crystal can't form from O₂ at 1000 K and 1 bar (−1.10 eV for O), so, of the growths that its competing phases allow, the one that needs the least of that gas is taken, whether or not it is the best. These energies put the crystal 11 meV per atom above its competing phases of other formulas, which is within the functional's error, so it is taken as level with them, which narrows the chemical potentials' range or fixes them.", "At a charge of +1 the defect can capture a hole from the valence-band top, which frees 0.81 eV. The atoms then rearrange, by 10.2 amu^½ Å in mass-weighted distance, and give 0.84 eV to phonons, which is more than that, so it gives off no light. An atom moves by 1.5 Å or more, so that distance is too long if a like site lies nearer. By the forces that set off that motion, the phonons' mean energy is 13 meV, and so the Huang–Rhys factor is 64. The two states' parabolas cross 0.00 eV up, which is the classical barrier to capture without light. Any error in HSE06's gap passes into these energies. One pair of parabolas doesn't describe so long a move, so the phonons' energy, the Huang–Rhys factor and the barrier can't be trusted. In our tests in GaN, this method's emission peaks were 0.15 to 0.9 eV too low.", "Not every starting structure settled in the search for a distortion that traps an electron at a charge of +2, so a lower state at a charge of +1 may have been missed.", "The level (+2/+1) lies inside r²SCAN's own valence band, and would leave the gap if it moved with that edge to HSE06's. The charge +1 is stable by only 0.11 eV, which is within this method's error, so it may not be stable at all. Each charge's spin was chosen in PBEsol, at a k-point that splits degenerate levels, so a higher one may be the true one. Only its likeliest places were calculated, so a lower one may have been missed. Only the nearest neighbours are listed, so longer bonds may be left out.", "The remaining notes are on the crystal's structure and ground state.", "In r²SCAN, a gap as narrow as this crystal's is often half the real one, or less."]}, "run_times": {"this_property": ["Our DFT code, HSE06 single point (18 atoms, 64 k-points): 32 s on 16 vCPUs (AMD EPYC).", "Our DFT code, r²SCAN single point with band energies (18 atoms, 72 k-points, bands at 4 k-points): 19 s on 4 vCPUs (Intel Xeon).", "Our DFT code, r²SCAN DFPT permittivity and Born charges with their ground state (18 atoms, 75 k-points): 2.5 min on 16 vCPUs (AMD EPYC).", "Our DFT code, r²SCAN DFPT Γ-point phonons with their ground state (18 atoms, 75 k-points): 15 min on 16 vCPUs (AMD EPYC).", "pydefect, finite-size charge corrections, 14 runs: 2 to 3 s each on 4 vCPUs, summing to 38 s.", "Its runs, timed or not, include those on the perfect crystal, and any on an element, but not those behind its hull of competing phases."]}}